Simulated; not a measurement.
{"formula": "BaCaSbI", "space_group": "R-3m", "property": "one free layer's structure and bands, and the energy to peel it off the crystal", "method": {"name": "r²SCAN+rVV10, with HSE06 for the gap that is marked so", "program": "dft", "known_error": "In our tests its exfoliation energies lay within the wide scatter of measurements for three crystals and 35% under the one measurement for a fourth, the gaps of 11 monolayers were on average a fifth narrower than tunnelling spectra give on a substrate (which itself narrows them), and the ionisation energies of three dichalcogenides were within 0.15 eV of the usual values on a substrate, so that with the narrow gaps their affinities came out 0.4 to 0.6 eV too large, while wide-gap BN's ionisation energy was 1.5 eV too small. Those tests were all without HSE06."}, "notes": ["The layer's other figures leave out spin–orbit coupling.", "The shortest contact between the crystal's layers is I–I.", "The layer was relaxed with about 14 Å of vacuum between its images, keeping its symmetry, and wasn't tested for distortions or unstable vibrations. Its cell is converged to about 0.3% by its stress, with any steps made between relaxations in fixed cells.", "The space group and the ground state are the bulk crystal's, as are the sizes of the errors in the later notes, though their warnings about the method hold for the layer too.", "The remaining notes are on the crystal's structure and ground state.", "The gap in r²SCAN+rVV10 is typically 20 to 30% too narrow, by our tests.", "With spin–orbit coupling a gap in r²SCAN+rVV10 is usually too narrow, so it needn't be nearer the real one than the gap without."], "caution": "Some of these results are doubtful; see the notes after them.", "values": {"exfoliation_energy_meV_per_Å2": 11.2, "exfoliation_energy_meV_per_atom": 33, "layer_band_gap_eV": 2.16, "layer_gap_is_direct": null, "layer_least_direct_gap_eV": 2.23, "layer_least_direct_gap_at": "M", "layer_band_gap_hse06_eV": 2.5, "layer_band_gap_with_spin_orbit_eV": 2.0, "layer_ionisation_energy_eV": 5.76, "layer_electron_affinity_eV": 3.6, "layer_magnetic_order": "none", "layer_thickness_between_outermost_nuclei_Å": 11.89, "layer_strain_when_freed_percent": -1.2, "layer_spacing_in_the_crystal_Å": 14.41, "shortest_contact_between_layers_Å": 4.13}, "structure": {"free_layer": {"layer_group_in_its_standard_setting": "p-3m1", "cell": {"a": 5.146, "b": 5.146, "gamma": 120.0}, "columns": ["element", "x", "y", "height_Å"], "atoms": [["Ba", 0.0, 0.0, -4.205], ["Ba", 0.0, 0.0, 4.205], ["Ca", 0.3333, 0.6667, -1.143], ["Ca", 0.6667, 0.3333, 1.143], ["Sb", 0.6667, 0.3333, -2.082], ["Sb", 0.3333, 0.6667, 2.082], ["I", 0.3333, 0.6667, -5.945], ["I", 0.6667, 0.3333, 5.945]], "relaxed_in": "r²SCAN+rVV10"}, "bulk_crystal": {"cell": {"a": 5.21, "c": 43.237}, "sites": [["Ba", "6c", 0, 0, 0.0962], ["Ca", "6c", 0, 0, 0.3068], ["Sb", "6c", 0, 0, 0.381], ["I", "6c", 0, 0, 0.1994]], "relaxed_in": "r²SCAN+rVV10", "starting_structure": "a calculated one from the Alexandria database"}}, "ground_state": {"method": "r²SCAN+rVV10", "program": "dft", "energy_above_hull_meV_per_atom": 41, "magnetic_order": "none"}, "notes_on_the_results": {"notes": ["The layer's gap comes out indirect, with its valence top at Γ and its conduction bottom at M, but by under 0.1 eV, too little for the method to settle.", "In HSE06, by the DFT code, at the same positions and without spin–orbit coupling, the layer's gap is 2.50 eV, direct or nearly so. The crystal's gap in HSE06 is 2.44 eV.", "In the DFT code's r²SCAN+rVV10, the layer's gap is 2.00 eV with spin–orbit coupling and 2.16 eV without."]}, "run_times": {"this_property": ["r²SCAN+rVV10 single point, 10 runs (8 atoms): from 8 s to 17 s (both of those: 50 k-points) on 4 vCPUs (Intel Xeon), summing to 2.1 min.", "r²SCAN+rVV10 relaxation in a fixed cell, 3 runs (8 atoms, 25 k-points, cell with vacuum): from 19 s (5 steps) to 23 s (6 steps) on 4 vCPUs (Intel Xeon), summing to 65 s.", "r²SCAN+rVV10 single point with band energies, 4 runs (8 atoms, 25 k-points, cell with vacuum): from 17 s (bands at 16 k-points) to 34 s (bands at 27 k-points) on 4 vCPUs (Intel Xeon), summing to 1.9 min.", "HSE06 single point with band energies, 2 runs (8 atoms): 19 s (49 k-points, bands at 1 k-point) and 35 s (25 k-points, bands at 2 k-points, cell with vacuum) on 16 vCPUs (Intel Xeon).", "r²SCAN+rVV10+SOC single point with band energies, 2 runs (8 atoms, 16 k-points, cell with vacuum): 12 s (bands at 9 k-points) and 15 s (with a search for the band edges over many further k-points) on 16 vCPUs (Intel Xeon).", "Together these used 42 vCPU-minutes."]}}